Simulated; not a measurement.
{"material": "amorphous Zn₄₆Sn₃₅Mg₁₉ oxide", "family": "amorphous oxide semiconductors", "design": {"base": "Zn", "second": "Sn", "second_percent": 35, "third": "Mg", "third_percent": 19, "fourth": null, "fourth_percent": 0}, "nominal_atomic_percent": {"Mg": 8.09, "O": 57.45, "Sn": 14.89, "Zn": 19.57}, "method": "One cell of this glass, which learned potentials quenched from the melt and DFT then relaxed. One cell's values scatter about the glass's. Springs kept the hot anions from pairing. So fast a quench leaves more disorder than a real glass has, and the composition may really crystallise or unmix. VASP then calculated the cells in r²SCAN+rVV10 at one k-point, without spin. A cell counts as relaxed if no force is over 0.15 eV/Å. A learned potential proposes how the ions follow a strain or a field, and directions in which it slides are pinned. That can leave one cell's modulus a fifth too high. The moduli are Voigt's averages, an upper bound. Neighbours are counted within 1.32 times the cation's usual distance to its three nearest anions, and their means are over the cations. The mean bond length averages each kind of bond's median. The formation energy is from the elements' crystals and molecules, whose runs had their own cutoff and k-meshes, with no correction. The electrons' responses are plain r²SCAN's. ε∞ is from our DFT code, by perturbation theory on a 3×3×3 mesh, with the cells as VASP had relaxed them. The ions' part of κ is VASP's, with Born charges from a finite field at one k-point. The spectrum is VASP's, of independent electrons on a 3×3×3 mesh, with the empty bands raised by HSE06's shift. Tauc's line is fitted where α is 30,000 to 200,000 per cm, and no gap is given where it ends well below the cells' lowest transitions. The index is at 633 nm, from our DFT code's ε∞, with that spectrum's dispersion.", "check_against_measurements": {"summary": "Against measurements on dense films and bulk glasses of oxides and oxynitrides, this method's mean error, and its root-mean-square error in a change, were: density 1% low and 5% (45 cases); Young's modulus 18% low and 21% (29 cases); index 1% high and 3% (34 cases); dielectric constant κ 3% low and 37% (76 cases); Tauc gap 13% low and 23% (31 cases, and 1 with no value). Over amorphous materials of all sorts, they were 1% high and 2% for 50 bond lengths, and 1% high and 13% for 53 coordination numbers. No formation energy or thermal conductivity was compared. Those cases had ε∞ from VASP's finite field at one k-point, so the index and κ with our DFT code's ε∞ haven't been compared with measurements.", "properties": {"density": {"bar": "met", "least_change_taken_as_resolved": "12%"}, "Young's modulus": {"bar": "missed, with an error in a change of 21% (23% among films), against a bar of 11% and 64% for predicting no change", "least_change_taken_as_resolved": "26%"}, "refractive index": {"bar": "missed, with an error in a change of 4.1% among films, against a bar of 3.5% and 19% for predicting no change", "least_change_taken_as_resolved": "7%"}, "dielectric constant κ": {"bar": "missed, with an error in a change of 37% (45% among films), against a bar of 15% and 90% for predicting no change", "least_change_taken_as_resolved": "57%"}, "mean bond length": {"bar": "missed, with an error in a change of 2.7% among films, against a bar of 2% and 22% for predicting no change", "least_change_taken_as_resolved": "4%"}, "mean coordination number": {"bar": "missed, with an error in a change of 13% (15% among films), against a bar of 10% and 69% for predicting no change", "least_change_taken_as_resolved": "17%"}}}, "atoms_in_the_cell": {"Mg": 8, "O": 58, "Sn": 15, "Zn": 20}, "density_g_per_cm3": 5.857, "youngs_modulus_gpa": 115.559, "mean_coordination": 5.023, "mean_bond_length_angstrom": 2.032, "formation_energy_ev_per_atom": -1.886, "static_dielectric_constant": 14.939, "refractive_index": 2.08, "bulk_modulus_gpa": 117.255, "shear_modulus_gpa": 43.256, "electronic_dielectric_constant": 4.125, "hse06_gap_between_levels_at_gamma_ev": 2.624, "failures": [], "structure_from_the_learned_potential": {"cubic_cell_side_angstrom": 10.634, "positions_angstrom": {"Mg": [[0.482, 4.395, 1.014], [5.175, 5.301, 8.622], [7.034, 2.84, 7.219], [9.549, 9.159, 9.079], [7.678, 4.299, 0.459], [4.108, 7.978, 3.677], [4.534, 0.609, 7.956], [9.258, 6.752, 0.971]], "O": [[0.403, 5.548, 8.174], [3.725, 4.034, 8.376], [9.512, 4.988, 10.564], [7.338, 6.328, 1.173], [3.802, 9.397, 8.764], [7.712, 8.125, 5.934], [6.211, 9.084, 10.409], [0.952, 8.745, 9.752], [0.831, 2.942, 9.991], [10.397, 8.306, 7.435], [3.068, 1.328, 9.204], [4.583, 6.183, 2.729], [4.605, 6.673, 10.343], [7.029, 5.141, 9.389], [9.225, 10.283, 5.379], [1.939, 7.255, 1.747], [4.776, 3.887, 0.621], [8.623, 5.795, 6.736], [4.8, 3.062, 3.748], [9.084, 3.226, 4.634], [6.981, 1.323, 5.859], [1.874, 10.264, 6.56], [5.166, 8.631, 2.135], [9.959, 5.608, 2.453], [0.61, 5.408, 5.207], [1.026, 9.849, 3.233], [10.422, 2.866, 1.952], [6.003, 4.539, 6.787], [3.684, 10.041, 4.196], [8.663, 7.384, 9.573], [3.181, 1.994, 1.84], [0.959, 2.919, 7.258], [5.955, 1.896, 8.59], [9.925, 8.489, 1.611], [2.874, 6.947, 7.512], [0.562, 0.401, 0.746], [0.033, 0.317, 8.484], [5.419, 9.91, 6.647], [8.192, 10.537, 0.637], [4.002, 1.671, 6.338], [2.029, 5.227, 10.467], [2.387, 7.403, 4.477], [5.676, 1.014, 0.615], [1.738, 1.84, 4.263], [8.675, 2.227, 10.113], [6.963, 5.706, 4.168], [7.592, 8.881, 3.077], [6.187, 0.834, 3.227], [2.045, 4.777, 2.488], [8.065, 10.282, 8.291], [10.34, 7.822, 4.324], [7.381, 3.256, 2.099], [4.966, 7.309, 5.5], [5.929, 7.104, 8.028], [9.23, 0.762, 3.083], [8.932, 3.454, 7.706], [2.922, 9.933, 1.119], [3.41, 4.61, 5.223]], "Sn": [[10.121, 2.173, 8.681], [2.607, 0.431, 2.891], [9.464, 1.356, 1.148], [0.93, 6.371, 3.413], [1.129, 9.015, 1.095], [6.654, 7.173, 10.084], [1.805, 4.213, 8.749], [3.489, 5.638, 1.147], [4.417, 8.228, 7.252], [9.009, 5.477, 8.703], [5.457, 2.464, 1.995], [7.465, 10.04, 6.444], [9.486, 9.393, 3.452], [6.727, 6.374, 6.095], [6.532, 10.033, 1.73]], "Zn": [[2.359, 6.017, 5.912], [4.265, 8.875, 0.122], [4.305, 3.526, 6.489], [10.052, 4.179, 6.079], [10.582, 10.089, 6.68], [2.099, 1.523, 0.213], [4.54, 2.588, 9.758], [7.13, 0.726, 9.692], [1.206, 7.388, 8.392], [6.521, 7.136, 2.727], [1.892, 9.163, 4.992], [9.616, 7.336, 6.009], [10.565, 2.3, 3.776], [2.796, 3.457, 3.7], [2.077, 1.582, 6.243], [1.976, 10.261, 8.742], [7.806, 1.731, 4.129], [8.466, 4.581, 3.316], [5.058, 0.737, 4.97], [5.067, 4.943, 4.126]]}}, "structure_relaxed_by_dft": {"cubic_cell_side_angstrom": 10.608, "positions_angstrom": {"Mg": [[0.489, 4.384, 1.006], [5.154, 5.3, 8.592], [7.021, 2.836, 7.203], [9.538, 9.137, 9.058], [7.665, 4.268, 0.436], [4.094, 7.958, 3.664], [4.515, 0.601, 7.94], [9.233, 6.735, 0.959]], "O": [[0.402, 5.529, 8.141], [3.727, 4.012, 8.363], [9.496, 4.975, 10.533], [7.318, 6.306, 1.163], [3.784, 9.372, 8.738], [7.71, 8.109, 5.915], [6.196, 9.072, 10.367], [0.948, 8.718, 9.732], [0.833, 2.94, 9.969], [10.388, 8.284, 7.415], [3.055, 1.327, 9.175], [4.577, 6.171, 2.727], [4.59, 6.669, 10.308], [7.011, 5.13, 9.355], [9.2, 10.267, 5.362], [1.943, 7.256, 1.747], [4.764, 3.892, 0.63], [8.605, 5.777, 6.714], [4.799, 3.059, 3.754], [9.054, 3.218, 4.628], [6.959, 1.323, 5.851], [1.877, 10.228, 6.548], [5.133, 8.61, 2.114], [9.938, 5.599, 2.433], [0.599, 5.388, 5.186], [1.022, 9.828, 3.224], [10.416, 2.866, 1.958], [5.992, 4.534, 6.768], [3.682, 10.0, 4.187], [8.648, 7.37, 9.54], [3.174, 2.004, 1.852], [0.948, 2.908, 7.234], [5.938, 1.886, 8.558], [9.888, 8.47, 1.601], [2.885, 6.896, 7.519], [0.533, 0.407, 0.733], [0.033, 0.312, 8.459], [5.407, 9.884, 6.634], [8.161, 10.522, 0.645], [3.989, 1.651, 6.323], [2.022, 5.232, 10.434], [2.385, 7.37, 4.477], [5.644, 1.025, 0.605], [1.735, 1.829, 4.259], [8.642, 2.247, 10.097], [6.957, 5.689, 4.157], [7.56, 8.855, 3.068], [6.162, 0.824, 3.216], [2.045, 4.768, 2.473], [8.059, 10.262, 8.274], [10.32, 7.805, 4.303], [7.388, 3.222, 2.08], [4.96, 7.29, 5.47], [5.919, 7.097, 8.0], [9.207, 0.767, 3.084], [8.902, 3.44, 7.691], [2.909, 9.939, 1.109], [3.393, 4.588, 5.225]], "Sn": [[10.095, 2.167, 8.667], [2.608, 0.43, 2.896], [9.421, 1.378, 1.157], [0.931, 6.354, 3.399], [1.118, 9.007, 1.095], [6.638, 7.161, 10.054], [1.809, 4.203, 8.723], [3.485, 5.635, 1.139], [4.399, 8.204, 7.225], [8.988, 5.463, 8.675], [5.445, 2.464, 1.999], [7.447, 10.016, 6.432], [9.454, 9.371, 3.44], [6.721, 6.365, 6.079], [6.502, 10.005, 1.718]], "Zn": [[2.335, 5.987, 5.917], [4.238, 8.849, 0.108], [4.305, 3.5, 6.479], [10.03, 4.155, 6.071], [10.555, 10.071, 6.658], [2.095, 1.511, 0.221], [4.536, 2.577, 9.745], [7.106, 0.721, 9.671], [1.212, 7.357, 8.385], [6.508, 7.106, 2.723], [1.874, 9.124, 4.986], [9.618, 7.3, 5.991], [10.539, 2.287, 3.781], [2.783, 3.45, 3.694], [2.065, 1.579, 6.232], [1.961, 10.233, 8.716], [7.781, 1.731, 4.124], [8.458, 4.571, 3.3], [5.051, 0.727, 4.961], [5.045, 4.946, 4.14]]}}, "run_times": ["r²SCAN response to a field in our DFT code, 4 runs (99 to 101 atoms): 24 to 31 s each on one H100."]}